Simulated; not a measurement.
{"material": "amorphous Ta₀.₇Si₀.₃O₁.₄₃N₀.₆₁ on InAlAs₂", "family": "amorphous insulators on silicon, germanium and other cubic channels", "design": {"channel": "InAlAs2", "host": "Ta", "guest": "Si", "share": 0.3, "nitrogen": 0.3}, "what": "one periodic stack of amorphous Ta₀.₇Si₀.₃O₁.₄₃N₀.₆₁ and InAlAs₂(001), with two interfaces", "formula": "Al24In24Ta33As40N31O76Si14", "method": "A stack is periodic, with two abrupt interfaces on InAlAs₂(001), and has no native oxide, interlayer, hydrogen or fixed charge. Both of the channel's faces end in Al and In. The insulator has just enough extra anions to take the electrons of the faces' cut bonds. The channel is an unstrained, ordered cell of eight atoms, and not a random alloy. The insulator was melted and quenched between the faces by the learned potential PET-MAD, with every mass set to 25 u, under restraints that keep the channel whole, its back bonds free of anions, the anions apart and the film unpolarised. Then r²SCAN relaxed it for up to about eight steps at one k-point, with the channel's inner planes held, and lined up the two sides by the potentials at their atoms. The insulator's edges are medians over 6 cells of the glass alone, which PET-MAD quenched and r²SCAN relaxed. They are from PBE0 with 1/ε∞ of exact exchange, in one snapshot of PET-MAD's zero-point and 300 K vibrations. The channel's edges are HSE06's at r²SCAN's lattice, with the valence edge raised as spin–orbit coupling raises r²SCAN's. The code is our DFT code, but for the channel's lattice and spin–orbit shift and the glass's ε∞, which are VASP's.", "check_against_measurements": {"summary": "This method failed its check, against internal photoemission from one group on 12 channels and photoemission from seven groups on silicon. Between channels, a change in the insulator's conduction edge over the channel's valence edge was 0.68 eV off (root mean square), where 0.5 was allowed and predicting no change gives 0.70. A change of insulator was 0.69 eV off for electrons, against 0.64, and 0.87 for holes, against 0.92. Without silica, both were about twice as far off as predicting no change. Against internal photoemission, the conduction edges of insulators other than silica lay 0.5 eV too low on silicon, on average, and 0.5 eV too high on germanium. Barriers for holes were 0.7 eV too high on average, and Al₂O₃'s and HfO₂'s on silicon 0.9 to 2.3 eV too high. Nine of the alloy channels weren't compared, SiGe among them. The channel's gap, which the barrier for electrons subtracts, is unchecked, as are the density, the permittivity and the bonds.", "properties": {}}, "caveats": ["The potential feels no long-range field, and it sets where the ions near the interface end up, and so the interface's dipole. Melting eight pairs again in r²SCAN moved their mean barriers by up to 0.7 eV, and the standard errors leave that out.", "A stack has a gap if r²SCAN gives it over 0.3 eV at its one k-point. The others are averaged in, and the mean is unsound if they are the majority.", "By our own rule, a cell is partly crystallised if its cations' strongest Bragg peak is over half a perfect crystal's. Glassy ones have 0.15 to 0.4 of it, and some lie between.", "The hybrid's gaps of these glasses can miss those of real films by about 2 eV either way. Silica's is 9.9 eV against a measured 8.9 (Afanas'ev and Stesmans, 2000)."], "this_stack": {"electron_barrier_ev": 0.498, "hole_barrier_ev": 2.472, "r2scan_gap_at_one_k_point_ev": 1.437}, "mean_of_all_stacks": {"electron_barrier_ev": 0.884, "hole_barrier_ev": 2.088, "percent_with_a_gap": 100.0}, "partly_crystallised": false, "strongest_bragg_peak_of_the_cations": 0.227, "mean_atom_of_the_channel_faces": {"bonds_to_insulator_anions": 2.125, "bonds_to_insulator_cations": 0.188, "bonds_along_the_face": 0.0, "share_with_under_four_bonds": 0.125}, "largest_force_left_ev_angstrom": 0.119, "quench_ps": 13.8, "structure_from_learned_potential": {"lattice_angstrom": [[11.771, 0.0, 0.0], [0.0, 11.771, 0.0], [0.0, 0.0, 33.115]], "sites_fractional": [["Al", 0.0564, 0.0128, 0.4495], ["In", 0.2507, 0.2433, 0.446], ["Al", 0.0024, 0.4916, 0.4505], ["In", 0.2245, 0.7194, 0.4442], ["Al", 0.5715, 0.0691, 0.4471], ["In", 0.7985, 0.2857, 0.4373], ["Al", 0.4728, 0.5026, 0.4437], ["In", 0.7242, 0.7082, 0.4423], ["As", 0.1148, 0.3712, 0.4021], ["As", 0.4045, 0.134, 0.4037], ["As", 0.1252, 0.8748, 0.3992], ["As", 0.3741, 0.6254, 0.3953], ["As", 0.6201, 0.3916, 0.3972], ["As", 0.9115, 0.121, 0.4038], ["As", 0.6099, 0.8769, 0.405], ["As", 0.8919, 0.6202, 0.4017], ["Al", 0.0048, 0.2488, 0.3557], ["In", 0.2618, 0.0057, 0.3573], ["Al", 0.0013, 0.7543, 0.3566], ["In", 0.2449, 0.4944, 0.3544], ["Al", 0.5096, 0.2598, 0.3558], ["In", 0.7576, 0.0029, 0.3589], ["Al", 0.498, 0.7535, 0.3561], ["In", 0.7556, 0.5074, 0.3534], ["As", 0.1142, 0.125, 0.311], ["As", 0.3858, 0.375, 0.311], ["As", 0.1142, 0.625, 0.311], ["As", 0.3858, 0.875, 0.311], ["As", 0.6142, 0.125, 0.311], ["As", 0.8858, 0.375, 0.311], ["As", 0.6142, 0.625, 0.311], ["As", 0.8858, 0.875, 0.311], ["Al", 0.0, 0.0, 0.2666], ["In", 0.25, 0.25, 0.2666], ["Al", 0.0, 0.5, 0.2666], ["In", 0.25, 0.75, 0.2666], ["Al", 0.5, 0.0, 0.2666], ["In", 0.75, 0.25, 0.2666], ["Al", 0.5, 0.5, 0.2666], ["In", 0.75, 0.75, 0.2666], ["As", 0.1142, 0.375, 0.2222], ["As", 0.3858, 0.125, 0.2222], ["As", 0.1142, 0.875, 0.2222], ["As", 0.3858, 0.625, 0.2222], ["As", 0.6142, 0.375, 0.2222], ["As", 0.8858, 0.125, 0.2222], ["As", 0.6142, 0.875, 0.2222], ["As", 0.8858, 0.625, 0.2222], ["Al", 0.0, 0.25, 0.1777], ["In", 0.25, 0.0, 0.1777], ["Al", 0.0, 0.75, 0.1777], ["In", 0.25, 0.5, 0.1777], ["Al", 0.5, 0.25, 0.1777], ["In", 0.75, 0.0, 0.1777], ["Al", 0.5, 0.75, 0.1777], ["In", 0.75, 0.5, 0.1777], ["As", 0.1142, 0.125, 0.1333], ["As", 0.3858, 0.375, 0.1333], ["As", 0.1142, 0.625, 0.1333], ["As", 0.3858, 0.875, 0.1333], ["As", 0.6142, 0.125, 0.1333], ["As", 0.8858, 0.375, 0.1333], ["As", 0.6142, 0.625, 0.1333], ["As", 0.8858, 0.875, 0.1333], ["Al", 0.9957, 0.0058, 0.0891], ["In", 0.2457, 0.2552, 0.0883], ["Al", 0.0029, 0.4999, 0.0897], ["In", 0.249, 0.7451, 0.0879], ["Al", 0.4947, 0.0098, 0.0917], ["In", 0.7452, 0.2573, 0.0851], ["Al", 0.5096, 0.5009, 0.086], ["In", 0.7432, 0.7541, 0.0908], ["As", 0.1033, 0.3718, 0.0442], ["As", 0.4031, 0.1437, 0.047], ["As", 0.0985, 0.8674, 0.0458], ["As", 0.3951, 0.6365, 0.04], ["As", 0.6118, 0.3804, 0.0373], ["As", 0.9032, 0.1426, 0.041], ["As", 0.6019, 0.8838, 0.0473], ["As", 0.8853, 0.6339, 0.0507], ["Al", 0.9693, 0.3134, 0.9777], ["In", 0.258, 0.9992, 0.0224], ["Al", 0.9552, 0.769, 0.0007], ["In", 0.2674, 0.4811, 0.0081], ["Al", 0.4665, 0.2334, 0.9742], ["In", 0.7689, 0.9906, 0.0153], ["Al", 0.4821, 0.7896, 0.9958], ["In", 0.7758, 0.5002, 0.0018], ["Ta", 0.1904, 0.1311, 0.5371], ["N", 0.3462, 0.8094, 0.4818], ["O", 0.1301, 0.7638, 0.6623], ["O", 0.5694, 0.1698, 0.5849], ["N", 0.1735, 0.5079, 0.9491], ["Si", 0.3296, 0.8171, 0.7508], ["O", 0.2497, 0.9864, 0.9235], ["N", 0.4796, 0.8164, 0.5445], ["Si", 0.702, 0.7645, 0.8415], ["Ta", 0.9465, 0.5141, 0.6165], ["O", 0.8604, 0.9538, 0.5374], ["Ta", 0.2404, 0.3642, 0.9305], ["N", 0.909, 0.3917, 0.4802], ["Si", 0.3828, 0.9825, 0.9377], ["Ta", 0.5143, 0.8187, 0.6939], ["O", 0.2233, 0.5654, 0.6718], ["O", 0.2638, 0.2634, 0.5106], ["O", 0.1525, 0.1033, 0.4753], ["Si", 0.1756, 0.2204, 0.631], ["O", 0.0281, 0.2163, 0.7367], ["O", 0.5, 0.2048, 0.5148], ["O", 0.0179, 0.0889, 0.9047], ["O", 0.2822, 0.5949, 0.5322], ["O", 0.06, 0.5773, 0.5878], ["O", 0.1386, 0.4415, 0.5327], ["Ta", 0.5097, 0.0607, 0.5428], ["Ta", 0.6996, 0.2479, 0.5967], ["O", 0.5274, 0.6527, 0.6131], ["O", 0.5896, 0.8358, 0.8512], ["Ta", 0.3575, 0.3508, 0.7381], ["O", 0.7876, 0.8241, 0.809], ["O", 0.0367, 0.1772, 0.5498], ["O", 0.7644, 0.7357, 0.8841], ["N", 0.7761, 0.4584, 0.8255], ["O", 0.1587, 0.7744, 0.5354], ["O", 0.8465, 0.0815, 0.8365], ["O", 0.7156, 0.3707, 0.8993], ["N", 0.9459, 0.8779, 0.6052], ["Si", 0.7241, 0.2635, 0.9326], ["O", 0.9457, 0.2832, 0.8625], ["Si", 0.9536, 0.2177, 0.5882], ["O", 0.3988, 0.5184, 0.7354], ["N", 0.9072, 0.3582, 0.5853], ["N", 0.4003, 0.5792, 0.818], ["O", 0.828, 0.5537, 0.5751], ["O", 0.0302, 0.4522, 0.6623], ["O", 0.233, 0.7354, 0.7302], ["Ta", 0.6098, 0.3779, 0.6755], ["Ta", 0.0229, 0.559, 0.9398], ["Ta", 0.7995, 0.9546, 0.5897], ["N", 0.033, 0.4264, 0.7965], ["O", 0.2177, 0.1212, 0.6621], ["O", 0.6196, 0.048, 0.855], ["Ta", 0.694, 0.0714, 0.6863], ["O", 0.8176, 0.0962, 0.7209], ["Ta", 0.8888, 0.7775, 0.7664], ["O", 0.6263, 0.9702, 0.572], ["Ta", 0.975, 0.8065, 0.6572], ["Ta", 0.0061, 0.873, 0.5394], ["O", 0.6998, 0.2453, 0.8331], ["N", 0.3015, 0.3482, 0.7938], ["Ta", 0.4818, 0.6054, 0.77], ["N", 0.8916, 0.65, 0.6503], ["N", 0.7293, 0.784, 0.5862], ["O", 0.8327, 0.844, 0.9798], ["O", 0.3076, 0.4332, 0.8828], ["Ta", 0.1145, 0.9134, 0.7896], ["N", 0.7093, 0.3094, 0.5356], ["N", 0.9408, 0.4657, 0.974], ["O", 0.6748, 0.9209, 0.9194], ["N", 0.8776, 0.7938, 0.7095], ["N", 0.5464, 0.6303, 0.4701], ["Ta", 0.2963, 0.4327, 0.5258], ["O", 0.2681, 0.8626, 0.7919], ["O", 0.7055, 0.778, 0.501], ["Ta", 0.2713, 0.0647, 0.7119], ["Si", 0.7264, 0.5571, 0.7913], ["O", 0.2429, 0.2162, 0.9007], ["O", 0.7551, 0.1544, 0.904], ["O", 0.1457, 0.973, 0.55], ["O", 0.4169, 0.106, 0.9533], ["N", 0.0989, 0.6009, 0.4724], ["O", 0.9873, 0.5281, 0.8823], ["N", 0.3449, 0.1849, 0.7332], ["Ta", 0.9953, 0.1256, 0.8499], ["O", 0.6186, 0.5139, 0.7652], ["O", 0.726, 0.4846, 0.6896], ["O", 0.4716, 0.453, 0.6566], ["O", 0.5708, 0.4105, 0.485], ["N", 0.9522, 0.7167, 0.5324], ["O", 0.0904, 0.2801, 0.9476], ["O", 0.2327, 0.1945, 0.5879], ["O", 0.3087, 0.8234, 0.5968], ["Ta", 0.9372, 0.4292, 0.8417], ["Ta", 0.5016, 0.8013, 0.488], ["O", 0.5563, 0.5472, 0.5479], ["Ta", 0.1155, 0.6141, 0.5294], ["O", 0.5806, 0.746, 0.9601], ["N", 0.1455, 0.0212, 0.7467], ["O", 0.5193, 0.3339, 0.7204], ["Ta", 0.1224, 0.3144, 0.7719], ["O", 0.0776, 0.982, 0.8378], ["O", 0.0122, 0.916, 0.4852], ["O", 0.6561, 0.6512, 0.8186], ["O", 0.7721, 0.6235, 0.9552], ["O", 0.389, 0.4139, 0.5727], ["Ta", 0.7804, 0.6443, 0.6967], ["N", 0.3535, 0.3442, 0.9692], ["O", 0.3757, 0.7369, 0.6736], ["O", 0.0387, 0.207, 0.6276], ["N", 0.6422, 0.4036, 0.6128], ["N", 0.3523, 0.0334, 0.5458], ["Si", 0.7277, 0.1299, 0.8572], ["O", 0.4571, 0.9437, 0.8995], ["O", 0.5449, 0.3956, 0.8453], ["O", 0.7541, 0.9785, 0.6482], ["N", 0.4621, 0.7625, 0.752], ["O", 0.3865, 0.8908, 0.9758], ["O", 0.0959, 0.1944, 0.8131], ["Ta", 0.5104, 0.4932, 0.6014], ["O", 0.8298, 0.2742, 0.963], ["Ta", 0.3021, 0.8663, 0.5464], ["N", 0.8299, 0.1371, 0.5929], ["O", 0.9476, 0.9555, 0.7688], ["O", 0.9983, 0.9712, 0.6815], ["O", 0.5403, 0.9819, 0.4897], ["Si", 0.2449, 0.6987, 0.682], ["O", 0.1504, 0.0996, 0.9873], ["Ta", 0.5673, 0.8007, 0.5945], ["N", 0.8199, 0.6253, 0.7598], ["Si", 0.6105, 0.2758, 0.4984], ["Ta", 0.7933, 0.6937, 0.5406], ["Si", 0.6098, 0.5391, 0.504], ["N", 0.1964, 0.3849, 0.7223], ["O", 0.5867, 0.9718, 0.7092], ["O", 0.5234, 0.8853, 0.6397], ["Si", 0.1633, 0.4409, 0.6758], ["N", 0.7512, 0.5552, 0.5059], ["N", 0.6603, 0.1893, 0.4623], ["Ta", 0.8325, 0.4171, 0.5313], ["Ta", 0.3882, 0.4306, 0.8352], ["Si", 0.6793, 0.371, 0.8518], ["O", 0.3555, 0.443, 0.4721], ["O", 0.6029, 0.2498, 0.9542], ["Ta", 0.9796, 0.0609, 0.7263], ["N", 0.6648, 0.2201, 0.6617], ["O", 0.3565, 0.9256, 0.719], ["O", 0.2156, 0.3471, 0.6441], ["N", 0.6403, 0.7209, 0.6912], ["Ta", 0.1558, 0.1166, 0.9327], ["Ta", 0.7282, 0.7667, 0.9406], ["O", 0.0412, 0.7661, 0.7853], ["O", 0.0163, 0.7096, 0.9582], ["Si", 0.5854, 0.9401, 0.8832]]}, "structure_after_r2scan": {"lattice_angstrom": [[11.771, 0.0, 0.0], [0.0, 11.771, 0.0], [0.0, 0.0, 33.115]], "sites_fractional": [["Al", 0.045, 0.0044, 0.449], ["In", 0.2442, 0.2324, 0.4464], ["Al", 0.9925, 0.4807, 0.4495], ["In", 0.2144, 0.7096, 0.4425], ["Al", 0.5637, 0.0571, 0.4456], ["In", 0.7867, 0.2763, 0.4366], ["Al", 0.4616, 0.4913, 0.4429], ["In", 0.7149, 0.6971, 0.4419], ["As", 0.1101, 0.3616, 0.4026], ["As", 0.3994, 0.1292, 0.4032], ["As", 0.1193, 0.8699, 0.3989], ["As", 0.3679, 0.6181, 0.3947], ["As", 0.6158, 0.3862, 0.3972], ["As", 0.9052, 0.1158, 0.4032], ["As", 0.6042, 0.8669, 0.4044], ["As", 0.8862, 0.6162, 0.402], ["Al", 0.9998, 0.2444, 0.3554], ["In", 0.2572, 0.0012, 0.3572], ["Al", 0.997, 0.7505, 0.3562], ["In", 0.2382, 0.4868, 0.3541], ["Al", 0.5047, 0.2557, 0.3555], ["In", 0.7534, 0.9982, 0.3585], ["Al", 0.4923, 0.7472, 0.3553], ["In", 0.7512, 0.5035, 0.3532], ["As", 0.1142, 0.125, 0.311], ["As", 0.3858, 0.375, 0.311], ["As", 0.1142, 0.625, 0.311], ["As", 0.3858, 0.875, 0.311], ["As", 0.6142, 0.125, 0.311], ["As", 0.8858, 0.375, 0.311], ["As", 0.6142, 0.625, 0.311], ["As", 0.8858, 0.875, 0.311], ["Al", 0.0, 0.0, 0.2666], ["In", 0.25, 0.25, 0.2666], ["Al", 0.0, 0.5, 0.2666], ["In", 0.25, 0.75, 0.2666], ["Al", 0.5, 0.0, 0.2666], ["In", 0.75, 0.25, 0.2666], ["Al", 0.5, 0.5, 0.2666], ["In", 0.75, 0.75, 0.2666], ["As", 0.1142, 0.375, 0.2222], ["As", 0.3858, 0.125, 0.2222], ["As", 0.1142, 0.875, 0.2222], ["As", 0.3858, 0.625, 0.2222], ["As", 0.6142, 0.375, 0.2222], ["As", 0.8858, 0.125, 0.2222], ["As", 0.6142, 0.875, 0.2222], ["As", 0.8858, 0.625, 0.2222], ["Al", 0.0, 0.25, 0.1777], ["In", 0.25, 0.0, 0.1777], ["Al", 0.0, 0.75, 0.1777], ["In", 0.25, 0.5, 0.1777], ["Al", 0.5, 0.25, 0.1777], ["In", 0.75, 0.0, 0.1777], ["Al", 0.5, 0.75, 0.1777], ["In", 0.75, 0.5, 0.1777], ["As", 0.1142, 0.125, 0.1333], ["As", 0.3858, 0.375, 0.1333], ["As", 0.1142, 0.625, 0.1333], ["As", 0.3858, 0.875, 0.1333], ["As", 0.6142, 0.125, 0.1333], ["As", 0.8858, 0.375, 0.1333], ["As", 0.6142, 0.625, 0.1333], ["As", 0.8858, 0.875, 0.1333], ["Al", 0.9983, 0.0026, 0.088], ["In", 0.247, 0.2537, 0.0886], ["Al", 0.0039, 0.4986, 0.0897], ["In", 0.2493, 0.7431, 0.0879], ["Al", 0.4969, 0.0077, 0.0907], ["In", 0.7469, 0.2543, 0.085], ["Al", 0.5086, 0.4992, 0.0862], ["In", 0.7436, 0.7542, 0.0908], ["As", 0.0998, 0.3642, 0.0449], ["As", 0.402, 0.141, 0.046], ["As", 0.0951, 0.8587, 0.0444], ["As", 0.3911, 0.6303, 0.0395], ["As", 0.6091, 0.3745, 0.0377], ["As", 0.9033, 0.1402, 0.0391], ["As", 0.6014, 0.8789, 0.0457], ["As", 0.8843, 0.6319, 0.0504], ["Al", 0.9568, 0.2928, 0.9766], ["In", 0.2576, 0.9917, 0.0228], ["Al", 0.9495, 0.7606, 0.9981], ["In", 0.2602, 0.4739, 0.0077], ["Al", 0.4556, 0.2212, 0.9741], ["In", 0.7657, 0.9875, 0.0111], ["Al", 0.4803, 0.7805, 0.9955], ["In", 0.7731, 0.4937, 0.0036], ["Ta", 0.1805, 0.1176, 0.5367], ["N", 0.3369, 0.7954, 0.4807], ["O", 0.1182, 0.7473, 0.6608], ["O", 0.5585, 0.1543, 0.5834], ["N", 0.1618, 0.4943, 0.9496], ["Si", 0.3171, 0.7989, 0.7504], ["O", 0.2428, 0.9716, 0.9217], ["N", 0.47, 0.8112, 0.5424], ["Si", 0.6824, 0.7387, 0.8391], ["Ta", 0.936, 0.4989, 0.6155], ["O", 0.8505, 0.9408, 0.5371], ["Ta", 0.2305, 0.3517, 0.9306], ["N", 0.8967, 0.3836, 0.4798], ["Si", 0.3755, 0.9708, 0.9363], ["Ta", 0.5021, 0.8028, 0.6931], ["O", 0.2114, 0.5488, 0.6715], ["O", 0.2536, 0.2514, 0.5113], ["O", 0.1428, 0.0921, 0.4754], ["Si", 0.163, 0.2031, 0.6312], ["O", 0.0187, 0.1944, 0.7367], ["O", 0.4894, 0.19, 0.5137], ["O", 0.011, 0.0716, 0.9043], ["O", 0.2713, 0.5834, 0.5314], ["O", 0.0496, 0.5607, 0.5869], ["O", 0.1268, 0.4304, 0.5302], ["Ta", 0.4986, 0.0454, 0.5408], ["Ta", 0.6868, 0.2325, 0.5961], ["O", 0.5126, 0.6414, 0.61], ["O", 0.57, 0.8101, 0.8492], ["Ta", 0.3423, 0.3338, 0.7376], ["O", 0.7698, 0.7996, 0.8075], ["O", 0.0255, 0.1633, 0.5496], ["O", 0.7443, 0.7056, 0.8811], ["N", 0.7621, 0.4388, 0.8237], ["O", 0.1475, 0.7624, 0.5329], ["O", 0.8368, 0.0618, 0.8357], ["O", 0.7029, 0.3505, 0.8968], ["N", 0.9338, 0.8618, 0.6042], ["Si", 0.7111, 0.2446, 0.9304], ["O", 0.9312, 0.2619, 0.8614], ["Si", 0.9418, 0.2024, 0.5877], ["O", 0.3878, 0.4998, 0.7372], ["N", 0.8932, 0.3425, 0.5853], ["N", 0.3896, 0.563, 0.8174], ["O", 0.8204, 0.5392, 0.574], ["O", 0.0179, 0.4371, 0.662], ["O", 0.219, 0.7196, 0.7292], ["Ta", 0.5969, 0.3641, 0.6739], ["Ta", 0.0099, 0.5405, 0.94], ["Ta", 0.787, 0.9417, 0.5886], ["N", 0.0192, 0.4018, 0.7966], ["O", 0.2034, 0.1055, 0.6632], ["O", 0.6119, 0.0217, 0.849], ["Ta", 0.6816, 0.0553, 0.6858], ["O", 0.8035, 0.0779, 0.7213], ["Ta", 0.8736, 0.756, 0.7652], ["O", 0.6168, 0.9566, 0.5719], ["Ta", 0.9631, 0.7898, 0.6559], ["Ta", 0.9972, 0.8609, 0.5379], ["O", 0.6863, 0.2243, 0.8304], ["N", 0.2868, 0.3356, 0.7935], ["Ta", 0.475, 0.5886, 0.7705], ["N", 0.8808, 0.635, 0.649], ["N", 0.7159, 0.7694, 0.5856], ["O", 0.8267, 0.8326, 0.9764], ["O", 0.2959, 0.4231, 0.883], ["Ta", 0.0995, 0.8867, 0.7894], ["N", 0.6978, 0.2959, 0.5352], ["N", 0.9319, 0.4458, 0.9754], ["O", 0.6697, 0.8992, 0.9139], ["N", 0.8648, 0.7744, 0.7084], ["N", 0.5357, 0.617, 0.47], ["Ta", 0.2849, 0.4219, 0.5252], ["O", 0.2548, 0.8415, 0.7917], ["O", 0.6963, 0.7655, 0.5005], ["Ta", 0.2542, 0.0461, 0.7131], ["Si", 0.7124, 0.5316, 0.7878], ["O", 0.2369, 0.2044, 0.9009], ["O", 0.7316, 0.1329, 0.9018], ["O", 0.1361, 0.9582, 0.5491], ["O", 0.4043, 0.0953, 0.9522], ["N", 0.0893, 0.5899, 0.471], ["O", 0.9775, 0.5035, 0.8826], ["N", 0.3178, 0.167, 0.7378], ["Ta", 0.986, 0.1041, 0.8497], ["O", 0.6055, 0.485, 0.7621], ["O", 0.717, 0.4668, 0.688], ["O", 0.464, 0.4523, 0.6573], ["O", 0.5612, 0.3957, 0.484], ["N", 0.9427, 0.7033, 0.5314], ["O", 0.081, 0.2646, 0.9469], ["O", 0.2215, 0.1755, 0.5885], ["O", 0.2995, 0.805, 0.5944], ["Ta", 0.923, 0.4082, 0.8417], ["Ta", 0.4924, 0.787, 0.486], ["O", 0.5404, 0.5272, 0.5469], ["Ta", 0.1036, 0.6019, 0.5276], ["O", 0.5781, 0.7317, 0.9602], ["N", 0.1288, 0.9956, 0.7463], ["O", 0.4965, 0.3089, 0.7152], ["Ta", 0.1122, 0.2928, 0.7721], ["O", 0.063, 0.9586, 0.8369], ["O", 0.9997, 0.9057, 0.4841], ["O", 0.6355, 0.6287, 0.8134], ["O", 0.7715, 0.6083, 0.9534], ["O", 0.369, 0.4016, 0.5743], ["Ta", 0.7687, 0.6261, 0.6953], ["N", 0.344, 0.3339, 0.9691], ["O", 0.362, 0.7223, 0.6725], ["O", 0.0257, 0.1916, 0.6275], ["N", 0.6233, 0.3859, 0.6125], ["N", 0.3403, 0.0206, 0.5434], ["Si", 0.7155, 0.1086, 0.8544], ["O", 0.4511, 0.9343, 0.8981], ["O", 0.532, 0.376, 0.8433], ["O", 0.7444, 0.9643, 0.6479], ["N", 0.4491, 0.7436, 0.7511], ["O", 0.3849, 0.8807, 0.9745], ["O", 0.09, 0.1749, 0.8143], ["Ta", 0.4925, 0.4802, 0.6008], ["O", 0.8221, 0.2524, 0.9581], ["Ta", 0.2918, 0.8515, 0.5444], ["N", 0.8183, 0.122, 0.5921], ["O", 0.9334, 0.9316, 0.7677], ["O", 0.9831, 0.9526, 0.681], ["O", 0.53, 0.9702, 0.4879], ["Si", 0.2321, 0.6827, 0.6811], ["O", 0.1493, 0.0871, 0.9866], ["Ta", 0.553, 0.7892, 0.5932], ["N", 0.8059, 0.6029, 0.7573], ["Si", 0.6005, 0.2615, 0.4977], ["Ta", 0.7832, 0.6812, 0.5404], ["Si", 0.5982, 0.5237, 0.5035], ["N", 0.183, 0.3681, 0.7218], ["O", 0.5738, 0.9548, 0.7084], ["O", 0.5091, 0.8709, 0.6391], ["Si", 0.1506, 0.4243, 0.6754], ["N", 0.7386, 0.5425, 0.5066], ["N", 0.6529, 0.1754, 0.4619], ["Ta", 0.8209, 0.4038, 0.5309], ["Ta", 0.3753, 0.415, 0.8355], ["Si", 0.6663, 0.3501, 0.8493], ["O", 0.3453, 0.4299, 0.4714], ["O", 0.593, 0.2355, 0.9544], ["Ta", 0.9649, 0.0401, 0.7263], ["N", 0.6564, 0.2054, 0.6605], ["O", 0.3446, 0.9096, 0.7197], ["O", 0.2032, 0.3301, 0.644], ["N", 0.6276, 0.7038, 0.6909], ["Ta", 0.15, 0.1025, 0.9321], ["Ta", 0.7222, 0.7497, 0.9383], ["O", 0.024, 0.741, 0.7852], ["O", 0.0077, 0.692, 0.9569], ["Si", 0.5755, 0.9192, 0.8793]]}, "definitions": "The barrier for holes is the channel's valence edge less the insulator's, and that for electrons is the insulator's conduction edge less the channel's. By our own rule, the glass's valence edge passes over one filled level for every 20 anions, which in oxides usually puts it 0.2 to 0.7 eV under the highest, and with nitrogen can put it further. Its conduction edge passes over up to as many empty levels that are spread over fewer than ten atoms.", "run_times": ["r²SCAN and HSE06 on the channel's crystal in our DFT code (8 atoms): 322 s on 16 vCPUs (Intel Xeon).", "melt, quench and vibrations of the glass with PET-MAD, 6 runs (104 atoms): 2,142 to 2,829 s each on 4 vCPUs (AMD EPYC).", "r²SCAN relaxation of the glass in our DFT code, 6 runs (104 atoms): 184 to 1,040 s each on 16 vCPUs (AMD EPYC, Intel Xeon).", "levels of the glass in our DFT code, once with HSE06 and twice with dielectric-dependent PBE0, 6 runs (104 atoms): 223 to 390 s each on 16 vCPUs (AMD EPYC, Intel Xeon).", "melt and quench of the insulator on the channel with PET-MAD, 10 runs (242 atoms): 664 to 1,554 s each on 16 vCPUs (AMD EPYC, Intel Xeon).", "r²SCAN relaxation of the stack in our DFT code, 10 runs (242 atoms): 220 to 844 s each on 16 vCPUs (AMD EPYC, Intel Xeon)."]}